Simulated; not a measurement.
{"formula": "ZrTa3C4", "space_group": "Pm-3m", "property": "orbital make-up of the electronic states", "method": {"name": "r²SCAN, with Löwdin's projections of the states", "program": "our DFT code", "known_error": "In our tests on 61 crystals, our DFT code and VASP agreed within 0.05 eV on a centre and 1 point on a share nine times in ten, but another choice of orbitals often changes a share by 10 to 60% of itself, and typically moves a centre by 0.1 eV, or by 0.3 for an early metal's d and 0.7 for a metal's p."}, "notes": ["Our DFT code projects the states on free atoms' orbitals, made orthogonal by Löwdin's method, and our own script averages over energy, so counts and shares are approximate.", "A shell's centre is the mean energy of the middle 80% of its filled states, over all its element's atoms, and its marks are the means around their 10% and 90% points. Its count includes its share of the bonds, so a formally empty shell has one too.", "Energies are from the Fermi level, and states are counted down to −17 eV. A shell may have gaps between its marks, so its centre is a mean and needn't be a level. Weight in a distant band can pull a mark far out, and the centre too.", "Densities of states are of both spins, and are converged to about 5%, except beside narrow peaks and in dips. Those at the Fermi level are averaged over about 0.1 eV, so beside a steep edge they take in its tail.", "The rest of the states lies in shells that aren't named, such as most elements' outer s, or in no orbital, as between the atoms. Most metals' empty p shells aren't projected on, so their neighbours' counts and shares take in part of that weight.", "These states are calculated without spin–orbit coupling, which would split Ta 5d."], "values": {"filled_shells": {"Zr 4d": {"electrons_per_atom": 2.9, "centre_eV": null, "lower_mark_eV": null, "upper_mark_eV": -1.6}, "Ta 5d": {"electrons_per_atom": 3.6, "centre_eV": null, "lower_mark_eV": null, "upper_mark_eV": -1.3}, "C 2p": {"electrons_per_atom": 3.4, "centre_eV": -4.52, "lower_mark_eV": -6.6, "upper_mark_eV": -2.0}}, "states_at_the_fermi_level_per_eV_per_atom": 0.28, "mean_states_per_eV_per_atom_in_ranges_from_the_fermi_level": {"−1.5 to 0 eV": 0.23, "−0.3 to 0 eV": 0.27, "0 to 0.3 eV": 0.3, "0 to 1.5 eV": 0.35}, "shares_at_the_fermi_level_percent": {"Ta 5d": 58, "C 2p": 26, "Zr 4d": 12, "the rest": 5}, "states_at_the_fermi_level_per_eV_per_atom_of_its_element": {"Zr 4d": 0.27, "Ta 5d": 0.43, "C 2p": 0.14}}, "structure": {"cell": {"a": 4.517}, "sites": [["Zr", "1a", 0, 0, 0], ["Ta", "3c", 0, 0.5, 0.5], ["C", "1b", 0.5, 0.5, 0.5], ["C", "3d", 0.5, 0, 0]], "relaxed_in": "r²SCAN", "starting_structure": "a calculated one from the Alexandria database"}, "ground_state": {"method": "r²SCAN", "program": "our DFT code", "energy_above_hull_meV_per_atom": 25, "magnetic_order": "none"}, "notes_on_the_results": {"notes": ["Part of Zr 4d lies far down, among the s bands, which pull its lower mark down to −11.5 eV, and can pull its centre too, which comes out at −4.99 eV, so neither is given as a value.", "Part of Ta 5d lies far down, among the s bands, which pull its lower mark down to −10.6 eV, and can pull its centre too, which comes out at −4.86 eV, so neither is given as a value.", "Within 1.5 eV of the Fermi level the density of states, per eV and atom and averaged over about 0.1 eV, is highest (0.53) at the upper end of that range. Within 1.5 eV of the Fermi level it is lowest (0.15) at the lower end of that range."]}, "run_times": {"this_property": ["Our DFT code, r²SCAN single point with density of states (8 atoms, 8×8×8 k-mesh, 15×15×15 k-mesh for the density of states): 15 s on 4 vCPUs (AMD EPYC)."]}}